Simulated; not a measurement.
{"formula": "ZrPTe", "space_group": "P4/nmm", "property": "band gap", "method": {"name": "HSE06, without phonons or spin–orbit coupling, but for the values that name the coupling", "program": "dft", "known_error": "In our tests HSE06 closed several narrow gaps, of up to 0.3 eV, and an optical one of 0.75 eV. A zero can also be false where the real crystal has a lower symmetry."}, "notes": ["The calculation keeps the crystal's symmetry, so it could miss a gap that needs orbitals or charges to order, or atoms to pair."], "structure": {"origin_choice": 2, "cell": {"a": 3.712, "c": 9.931}, "sites": [["Zr", "2c", 0.25, 0.25, 0.1943], ["P", "2a", 0.75, 0.25, 0], ["Te", "2c", 0.25, 0.25, 0.661]], "relaxed_in": "r²SCAN+rVV10", "starting_structure": "a calculated one from the Alexandria database"}, "values": {"band_gap_eV": 0.0, "band_gap_with_spin_orbit_eV": 0.0}, "ground_state": {"method": "r²SCAN+rVV10", "program": "dft", "energy_above_hull_meV_per_atom": 9, "band_gap_eV": 0.0, "band_gap_with_spin_orbit_eV": 0.0, "magnetic_order": "none"}, "notes_on_the_results": {"notes": ["When HSE06 is made self-consistent with spin–orbit coupling, there is still no gap."]}, "run_times": {"this_property": ["HSE06 single point with band energies (6 atoms, 150 k-points, bands at 6 k-points): 19 s on 16 vCPUs (AMD EPYC).", "r²SCAN+SOC single point with band energies (6 atoms, 196 k-points, with a search for the band edges over many further k-points): 10 s on 16 vCPUs (AMD EPYC).", "HSE06+SOC single point with band energies (6 atoms, 150 k-points, bands at 1 k-point): 87 s on 16 vCPUs (AMD EPYC).", "r²SCAN single point, 2 runs (6 atoms): 7 s (72 k-points) and 8 s (845 k-points) on 4 vCPUs (AMD EPYC).", "r²SCAN single point with band energies (6 atoms, 324 k-points, bands at 164 k-points): 7 s on 4 vCPUs (AMD EPYC).", "Together these used 32 vCPU-minutes."]}}